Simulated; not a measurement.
{"material": "amorphous SiO₂/largely crystalline HfO₂ with an oxide layer of 75% Zr and 25% Mg", "family": "dipole layers between amorphous silica and largely crystalline hafnia", "design": {"dopant": "Mg", "codopant": "Zr", "share": 75}, "added_cations_1e14_per_cm2": {"Mg": 1.81, "Zr": 5.44}, "method": "Learned potentials made this structure. NEP89 quenched the two films, and PET-MAD relaxed them, and then, with every mass set to 25 u, melted the middle of the stack at 5000 K, held it at 3200 K for 4.5 ps, cooled it to 1400 K in 9 ps and then to 100 K, and relaxed it. r²SCAN at 500 eV (PAW, Γ point, dipole correction) then relaxed it for up to 12 steps, towards 0.12 eV/Å. Atoms tagged 0 stayed where the potentials put them, and those tagged 2 moved as one body. The undoped stacks' and crystalline oxides' values were calculated beforehand in the DFT code, with the same PAW files. A threshold shift is the vacuum step of a blank, which is the same stack with a layer of HfO₂, less this stack's.", "check_against_measurements": "This method missed its check: for six elements, differences between mean shifts were 0.32 V off, where 0.25 was allowed and predicting no change gives 0.44. That supports a large change's direction, and not its size. The other quantities are unchecked. No measured shift was compared for Zr.", "limits": "There is no silicon channel, gate metal or fixed charge, and the layer was put at the interface by hand. The potentials have no explicit long-range electrostatics. PET-MAD's energies favour large dipoles more than r²SCAN's do, so it probably exaggerates differences between layers. The slab's free faces can set its gap. The melt's height is fixed by an assumed volume for each oxide, which the added thickness mostly repeats.", "note": "This is one small glass. Its step scatters from glass to glass by 0.6 to 1.2 V, depending on the layer, so only the mean of many is a prediction. A state's shares are as the DFT code divides it among the atoms, and another division would give other shares.", "zero_of_the_shifts": "The blank only adds HfO₂ to HfO₂, which should shift nothing, yet its vacuum step lies 0.26 ± 0.05 V from that of the stack with no layer, for an unknown cause. So the zero of these shifts is unsure by about that much, and those from the blank were mostly more negative than the measured ones. This layer's mean shift is negative from the blank and positive from the stack with no layer, so the calculation doesn't show which way it moves a threshold.", "threshold_shift_of_all_cells_V": {"mean": -0.092, "standard_error": 0.061, "cells": 128, "mean_from_the_stack_with_no_layer": 0.173}, "r2SCAN": {"vacuum_step_hafnia_less_silica_eV": -2.002, "slab_gap_eV": 4.136, "highest_filled_state_shares": {"Si": 0.02, "O": 0.96, "Hf": 0.01, "Zr": 0.01, "Mg": 0.0}, "lowest_empty_state_shares": {"Si": 0.0, "O": 0.37, "Hf": 0.62, "Zr": 0.01, "Mg": 0.0}, "threshold_shift_V": 0.218, "largest_force_left_eV_per_angstrom": 0.092, "dopants": {"Mg": {"effective_coordination_number": 5.38, "oxygen_bond_angstrom": 2.132, "share_of_its_oxygens_on_Si": 0.18, "share_of_its_oxygens_on_Hf": 0.73}, "Zr": {"effective_coordination_number": 5.38, "oxygen_bond_angstrom": 2.092, "share_of_its_oxygens_on_Si": 0.36, "share_of_its_oxygens_on_Hf": 0.64}}, "Si_O_Si_bridges": 41, "oxygens_on_one_Si": 14, "O_O_bonds": 0}, "structure_from_the_learned_potentials": {"cell_angstrom": [10.5, 10.5, 29.0], "elements": "Si Si Si O O Si O Si O O O O O Si O Si O Si O O O Si O O Si O O O O O Si Si Si O Si Si O Si O O O O Si O Si O O O O O Si Si O O O Si Si O O O Si O O Si O O O O O O O O O O Hf O Hf Hf Hf O O Hf O O O O O O Hf Hf O Hf Hf O O Hf Hf O O Hf Hf Hf O O O Hf O Hf O Hf Hf O O O O O Hf O O Hf O O O O O O O O O O Hf O O O O O Hf O O Hf O O O Hf O Zr O O Mg O Mg Zr Zr Zr Zr O O O O O O O O O O Zr", "tags": "0111111110000101010111011111001000110011111001111100000000010000100101112111222211211221122121221212212121112212111211221111212112112221212222211111111111111111111111", "positions_angstrom": [[6.223, 4.49, 6.546], [5.959, 4.396, 9.568], [8.266, 2.834, 10.412], [4.822, 3.464, 10.212], [8.735, 7.611, 13.412], [1.565, 5.48, 10.762], [1.102, 4.845, 9.333], [0.264, 10.034, 12.632], [0.188, 9.274, 11.211], [4.187, 0.811, 5.895], [7.568, 8.087, 5.997], [6.368, 3.982, 8.073], [7.666, 4.291, 5.798], [4.253, 9.658, 11.219], [9.73, 7.758, 7.478], [4.016, 3.799, 11.584], [4.166, 2.169, 8.089], [7.846, 0.572, 12.253], [9.373, 4.705, 7.732], [0.579, 8.954, 13.758], [4.376, 8.611, 19.992], [3.344, 8.28, 16.183], [4.89, 8.663, 6.35], [1.368, 0.716, 12.637], [7.754, 6.608, 12.632], [5.484, 5.921, 9.748], [7.353, 7.092, 11.11], [7.313, 10.363, 10.883], [3.679, 10.112, 8.189], [10.27, 10.38, 7.206], [7.497, 0.183, 9.29], [9.988, 9.17, 8.219], [6.169, 7.696, 6.806], [6.127, 0.39, 8.37], [6.158, 7.373, 9.986], [2.305, 1.904, 13.173], [9.416, 6.224, 5.448], [9.2, 7.764, 5.943], [9.751, 3.353, 10.113], [1.412, 3.057, 13.938], [4.384, 9.836, 12.813], [7.95, 2.204, 11.894], [1.396, 8.642, 10.346], [8.571, 9.499, 8.896], [10.389, 3.931, 8.745], [5.172, 8.45, 10.653], [8.094, 1.694, 9.275], [7.326, 4.133, 10.379], [1.534, 7.066, 10.519], [6.8, 0.3, 13.388], [9.216, 4.729, 6.102], [3.746, 9.859, 6.568], [6.428, 7.874, 8.429], [5.076, 3.48, 5.94], [2.205, 9.547, 6.028], [0.645, 10.102, 5.872], [0.906, 2.618, 6.203], [0.977, 9.071, 8.84], [0.717, 1.18, 5.4], [3.066, 5.075, 11.253], [3.995, 2.358, 6.469], [5.842, 6.102, 6.507], [2.51, 2.918, 6.077], [4.596, 0.791, 8.852], [4.547, 0.586, 10.45], [0.59, 2.769, 7.823], [10.373, 3.712, 5.526], [2.742, 9.315, 10.842], [10.183, 8.895, 5.177], [6.438, 6.348, 13.611], [5.146, 4.0, 12.74], [4.216, 7.137, 15.497], [9.672, 4.748, 22.001], [6.027, 2.246, 14.863], [9.804, 7.288, 19.607], [3.49, 8.21, 17.823], [0.923, 0.613, 22.294], [6.172, 8.521, 23.391], [2.668, 3.274, 23.393], [6.172, 9.995, 22.001], [7.972, 0.851, 16.393], [6.75, 2.512, 16.703], [6.172, 2.022, 21.808], [10.186, 0.862, 17.918], [8.585, 3.301, 17.185], [4.42, 1.978, 23.766], [0.922, 1.983, 23.766], [4.456, 0.761, 20.148], [5.977, 2.147, 19.731], [9.672, 3.276, 23.393], [2.673, 9.998, 22.007], [7.818, 9.33, 16.885], [6.169, 3.273, 23.392], [6.414, 9.001, 15.467], [0.922, 7.231, 23.766], [9.675, 8.525, 23.395], [6.214, 6.899, 15.544], [2.672, 2.025, 21.808], [2.668, 0.518, 18.172], [4.422, 0.611, 22.292], [4.42, 5.859, 22.286], [1.108, 10.0, 17.105], [6.175, 7.271, 21.804], [4.183, 3.245, 19.689], [7.918, 1.978, 23.764], [2.555, 1.903, 19.706], [9.74, 5.89, 18.158], [9.591, 0.342, 19.659], [7.923, 7.228, 23.76], [0.921, 5.864, 22.29], [6.04, 7.323, 19.599], [0.918, 4.425, 23.819], [3.91, 3.469, 16.859], [4.484, 6.031, 20.066], [6.412, 3.683, 18.48], [4.42, 4.419, 23.814], [10.059, 7.759, 14.913], [3.988, 9.802, 16.04], [9.678, 2.027, 21.809], [2.673, 8.523, 23.393], [6.357, 8.924, 18.31], [8.376, 5.063, 12.807], [0.116, 5.869, 14.904], [5.783, 1.15, 17.943], [7.92, 4.42, 23.815], [8.921, 9.07, 19.051], [9.674, 9.998, 22.006], [7.79, 1.052, 20.12], [7.875, 6.498, 20.05], [6.171, 4.745, 22.001], [2.671, 7.339, 19.579], [8.097, 7.251, 16.32], [4.423, 7.226, 23.76], [2.671, 7.274, 21.806], [9.682, 7.277, 21.807], [1.243, 3.297, 19.383], [7.921, 5.86, 22.288], [9.807, 9.196, 16.372], [2.669, 4.747, 22.004], [7.922, 0.609, 22.293], [4.424, 9.668, 23.818], [7.92, 9.67, 23.818], [0.924, 9.673, 23.823], [4.504, 4.674, 18.236], [1.734, 8.332, 15.994], [4.514, 9.965, 18.435], [0.791, 3.503, 16.577], [3.039, 2.551, 11.892], [7.934, 5.26, 17.466], [2.666, 5.739, 18.182], [2.474, 2.557, 15.809], [9.817, 2.094, 16.106], [5.116, 0.221, 14.411], [6.828, 3.928, 13.819], [0.909, 4.736, 18.136], [0.559, 5.078, 11.947], [6.742, 4.696, 15.702], [1.029, 8.458, 18.988], [0.984, 0.64, 20.273], [8.962, 3.064, 14.466], [3.421, 1.502, 14.299], [0.965, 6.135, 20.163], [1.078, 0.952, 15.798], [5.936, 6.221, 17.781], [9.308, 0.205, 12.808], [10.352, 4.413, 13.646]]}, "structure_after_r2SCAN": {"cell_angstrom": [10.5, 10.5, 29.0], "elements": "Si Si Si O O Si O Si O O O O O Si O Si O Si O O O Si O O Si O O O O O Si Si Si O Si Si O Si O O O O Si O Si O O O O O Si Si O O O Si Si O O O Si O O Si O O O O O O O O O O Hf O Hf Hf Hf O O Hf O O O O O O Hf Hf O Hf Hf O O Hf Hf O O Hf Hf Hf O O O Hf O Hf O Hf Hf O O O O O Hf O O Hf O O O O O O O O O O Hf O O O O O Hf O O Hf O O O Hf O Zr O O Mg O Mg Zr Zr Zr Zr O O O O O O O O O O Zr", "tags": "0111111110000101010111011111001000110011111001111100000000010000100101112111222211211221122121221212212121112212111211221111212112112221212222211111111111111111111111", "positions_angstrom": [[6.223, 4.49, 6.546], [5.874, 4.409, 9.549], [8.229, 2.824, 10.364], [4.612, 3.596, 10.128], [8.424, 7.844, 13.447], [1.288, 5.587, 10.89], [0.984, 4.924, 9.425], [0.048, 10.188, 12.511], [-0.035, 9.535, 11.044], [4.187, 0.811, 5.895], [7.568, 8.087, 5.997], [6.368, 3.982, 8.073], [7.666, 4.291, 5.798], [4.116, 9.687, 11.201], [9.73, 7.758, 7.478], [3.792, 3.949, 11.483], [4.166, 2.169, 8.089], [7.691, 0.642, 12.258], [9.373, 4.705, 7.732], [0.567, 9.017, 13.469], [3.542, 8.992, 19.91], [2.776, 8.65, 16.106], [4.89, 8.663, 6.35], [1.013, 0.966, 12.462], [7.477, 6.806, 12.677], [5.432, 5.945, 9.728], [7.197, 7.213, 11.124], [7.244, 10.376, 10.884], [3.679, 10.112, 8.189], [10.27, 10.38, 7.206], [7.495, 0.175, 9.288], [9.988, 9.17, 8.219], [6.169, 7.696, 6.806], [6.127, 0.39, 8.37], [6.045, 7.419, 9.96], [2.016, 2.078, 13.037], [9.416, 6.224, 5.448], [9.2, 7.764, 5.943], [9.697, 3.375, 10.085], [1.12, 3.222, 13.789], [4.247, 9.884, 12.795], [8.064, 2.176, 11.831], [1.223, 8.735, 10.391], [8.571, 9.499, 8.896], [10.389, 3.931, 8.745], [4.999, 8.474, 10.583], [8.084, 1.685, 9.229], [7.184, 4.05, 10.42], [1.169, 7.178, 10.704], [6.53, 0.641, 13.326], [9.216, 4.729, 6.102], [3.746, 9.859, 6.568], [6.428, 7.874, 8.429], [5.076, 3.48, 5.94], [2.205, 9.547, 6.028], [0.645, 10.102, 5.872], [0.906, 2.618, 6.203], [0.977, 9.071, 8.84], [0.717, 1.18, 5.4], [2.822, 5.228, 11.299], [3.995, 2.358, 6.469], [5.842, 6.102, 6.507], [2.51, 2.918, 6.077], [4.596, 0.791, 8.852], [4.467, 0.608, 10.447], [0.59, 2.769, 7.823], [10.373, 3.712, 5.526], [2.582, 9.356, 10.917], [10.183, 8.895, 5.177], [6.109, 6.574, 13.594], [4.918, 4.203, 12.62], [3.571, 7.468, 15.396], [8.772, 5.188, 21.878], [5.502, 2.528, 14.793], [8.955, 7.533, 19.462], [2.736, 8.55, 17.746], [0.023, 1.053, 22.171], [5.272, 8.961, 23.268], [1.768, 3.714, 23.271], [5.272, 10.435, 21.879], [7.159, 1.029, 16.31], [6.056, 2.787, 16.66], [5.272, 2.462, 21.686], [9.346, 0.993, 17.79], [7.903, 3.469, 17.131], [3.52, 2.418, 23.644], [0.022, 2.423, 23.644], [3.579, 1.174, 20.038], [5.097, 2.558, 19.626], [8.772, 3.716, 23.271], [1.773, 10.438, 21.885], [7.159, 9.47, 16.823], [5.269, 3.713, 23.27], [5.866, 9.178, 15.298], [0.022, 7.671, 23.644], [8.775, 8.965, 23.272], [5.55, 7.099, 15.488], [1.772, 2.465, 21.685], [1.864, 0.849, 18.068], [3.522, 1.051, 22.17], [3.52, 6.299, 22.164], [0.361, 10.215, 17.128], [5.275, 7.711, 21.682], [3.311, 3.632, 19.564], [7.018, 2.418, 23.642], [1.682, 2.291, 19.538], [8.974, 6.082, 18.056], [8.691, 0.656, 19.564], [7.023, 7.668, 23.637], [0.021, 6.304, 22.168], [5.153, 7.673, 19.45], [0.018, 4.865, 23.697], [2.967, 3.829, 16.731], [3.558, 6.411, 19.958], [5.603, 4.062, 18.368], [3.52, 4.859, 23.692], [9.911, 8.087, 14.729], [3.53, 10.111, 16.058], [8.778, 2.467, 21.687], [1.773, 8.963, 23.27], [5.56, 9.274, 18.216], [8.102, 5.291, 12.916], [-0.247, 6.154, 15.079], [4.955, 1.538, 17.87], [7.02, 4.86, 23.693], [8.098, 9.353, 18.962], [8.774, 10.438, 21.884], [6.915, 1.425, 19.997], [7.004, 6.793, 19.901], [5.271, 5.185, 21.878], [1.828, 7.688, 19.464], [7.155, 7.433, 16.654], [3.523, 7.666, 23.637], [1.771, 7.714, 21.684], [8.782, 7.717, 21.685], [0.51, 3.647, 18.776], [7.021, 6.3, 22.166], [9.143, 9.294, 16.181], [1.769, 5.187, 21.882], [7.022, 1.049, 22.171], [3.524, 10.108, 23.695], [7.02, 10.11, 23.696], [0.024, 10.113, 23.701], [3.571, 5.029, 18.1], [1.162, 8.732, 15.892], [3.755, 10.334, 18.34], [-0.026, 3.733, 16.015], [2.862, 2.668, 11.804], [7.074, 5.492, 17.583], [1.783, 6.133, 17.997], [1.804, 2.623, 15.652], [9.04, 2.172, 15.985], [4.832, 0.42, 14.348], [6.46, 4.201, 13.829], [0.117, 5.075, 17.492], [0.285, 5.192, 12.102], [6.099, 4.949, 15.702], [0.183, 8.808, 18.812], [0.069, 1.116, 20.137], [8.4, 3.243, 14.362], [2.994, 1.563, 14.231], [0.124, 6.581, 20.1], [0.324, 1.137, 15.726], [4.968, 6.536, 17.703], [9.048, 0.105, 12.974], [10.027, 4.563, 13.827]]}, "run_times": ["melt and quench of 2 cells with the learned potential PET-MAD, 64 runs (166 atoms): 2,265 to 5,915 s each on 4 vCPUs (AMD EPYC, Intel Xeon).", "r²SCAN relaxation, 128 runs (166 atoms): 116 to 1,186 s each on 16 vCPUs (AMD EPYC, Intel Xeon).", "HSE06 single point, 4 runs (166 atoms): 663 to 795 s each on 16 vCPUs (AMD EPYC, Intel Xeon)."]}